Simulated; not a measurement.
{"formula": "Rb2LiScCl6", "space_group": "Fm-3m", "property": "relaxed structure and formation energy", "method": {"name": "r²SCAN+rVV10", "program": "dft"}, "notes": ["A learned potential took the relaxation's first steps, and DFT finished it. No distortion of lower symmetry was looked for, except any that an order of spins or orbitals brings, so the crystal may be unstable against one.", "The hull is built from a list of measured and predicted phases of these elements, in the same method. Most of those were relaxed by a learned potential and then loosely by DFT, which in a few left the potential's cell as it was.", "In our tests the cohesive energies of 22 transition metals missed by 0.4 eV per atom on average, and a compound carries its elements' errors in proportion.", "The formation energy is relative to bcc Rb, bcc Li, hcp Sc (ferromagnetic in r²SCAN+rVV10, unlike the real metal; the moments lower that metal by about 40 meV per Sc atom) and Cl₂ molecules.", "Our list of phases has no other structure of this formula, so none was compared.", "The relaxed crystal is itself among the listed phases, one from the Materials Project.", "The gap of a halide in r²SCAN+rVV10 is typically 25 to 35% too narrow, by our tests."], "values": {"formation_energy_eV_per_atom": -2.426, "energy_above_hull_meV_per_atom": 0, "cohesive_energy_eV_per_atom": 3.96, "band_gap_eV": 4.22, "gap_is_direct": true, "least_direct_gap_eV": 4.22, "density_g_per_cm3": 2.89, "volume_Å3_per_atom": 25.04, "magnetic_order": "none", "dimensions_of_bonding": 3, "is_polar": false, "nearest_neighbours_Å": {"Sc–Cl": 2.48, "Li–Cl": 2.53, "Rb–Cl": 3.54}, "neighbours": {"Rb": "12 Cl at 3.54 Å [RbCl₁₂ cuboctahedron]", "Li": "6 Cl at 2.53 Å [LiCl₆ octahedron]", "Sc": "6 Cl at 2.48 Å [ScCl₆ octahedron]", "Cl": "1 Sc at 2.48 Å, 1 Li at 2.53 Å and 4 Rb at 3.54 Å"}, "lowest_mixture_of_other_formulas": [{"formula": "Rb3Sc2Cl9", "space_group": "R-3c", "share_of_atoms": 0.467, "formation_energy_eV_per_atom": -2.495, "structure_is_by_analogy": true}, {"formula": "Rb3ScCl6", "space_group": "P2_1/c", "share_of_atoms": 0.333, "formation_energy_eV_per_atom": -2.457, "structure_is_by_analogy": true}, {"formula": "LiCl", "space_group": "Fm-3m", "share_of_atoms": 0.2, "formation_energy_eV_per_atom": -2.126, "structure_is_from": "the Materials Project"}], "energy_above_that_mixture_meV_per_atom": -18}, "structure": {"cell": {"a": 10.005}, "sites": [["Rb", "8c", 0.25, 0.25, 0.25], ["Li", "4a", 0, 0, 0], ["Sc", "4b", 0.5, 0.5, 0.5], ["Cl", "24e", 0.2526, 0, 0]], "relaxed_in": "r²SCAN+rVV10", "before_relaxation": {"source": "a calculated one from the Materials Project", "space_group": "Fm-3m", "cell": {"a": 10.232}, "sites": [["Rb", "8c", 0.25, 0.25, 0.25], ["Li", "4a", 0, 0, 0], ["Sc", "4b", 0.5, 0.5, 0.5], ["Cl", "24e", 0.2554, 0, 0]]}}, "notes_on_the_results": {"notes": ["Through its 6 Cl, Li shares corners with 6 Sc. Through its 6 Cl, Sc shares corners with 6 Li. That count leaves out Rb.", "No moments survive from a start with parallel spins.", "The band gap is direct, at Γ."], "on_the_method": {"known_error": "On compounds with a large volume per atom in our tests, it missed measured formation enthalpies by 0.06 eV per atom and volumes by 1.7% on average. Its competing phases and elements may have used any of our builds. Put on one zero, their energies agreed within 0.13 meV per atom in nine of ten, but about one magnetic run in fifty ended in another state."}}, "run_times": {"relaxation_and_ground_state": ["The learned potential PET-MAD, first guess at the structure, which DFT may not use (10 atoms): 8 s on 4 vCPUs (Intel Xeon).", "r²SCAN+rVV10 single point, 2 runs (10 atoms): 6 s (4×4×4 k-mesh, spin-polarised) and 7 s (6×6×6 k-mesh) on 4 vCPUs (AMD EPYC).", "r²SCAN+rVV10 relaxation (10 atoms, 4×4×4 k-mesh, 5 steps): 9 s on 4 vCPUs (AMD EPYC).", "r²SCAN+rVV10 single point with band energies, 2 runs (10 atoms, 4×4×4 k-mesh): 6 s (bands at 2 k-points) and 8 s (bands at 20 k-points) on 4 vCPUs (AMD EPYC).", "Together these used 2.9 vCPU-minutes."]}}